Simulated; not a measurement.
{"formula": "AgCuS", "space_group": "Cmcm", "property": "Seebeck coefficient against doping and temperature", "of": {"carriers": "electrons"}, "method": {"name": "Boltzmann equation at a constant relaxation time, on r²SCAN's bands with spin–orbit coupling", "program": "The DFT code and BoltzTraP2 26.3.1", "known_error": "In our tests on 18 doped crystals with gaps under 1 eV in r²SCAN, it missed 76 measured coefficients by 24 μV/K in the median, and nine in ten by under 100. Our checks add no k-points between the lines that a note describes, so a value can occasionally be off by several times what they show, above all where many bands cross near an edge, as in a supercell."}, "notes": ["The undoped values hang on the gap, and the coefficient above all on the assumption that electrons and holes have the same relaxation time. At 300 K they hold only for a perfect crystal, since a real one's defects can outnumber so few carriers.", "Each mass is that of one parabolic band with as many electrons and the same conductivity or Seebeck coefficient. Those are of the electrons alone, and count the undoped crystal's own among them.", "The values without an axis are for grains of all orientations side by side.", "While one sign of carrier conducts, the coefficient depends on how the relaxation time changes with energy, and not on its length. The second set of values has scattering in proportion to the density of states, which in doped crystals missed measurements by more, nearly always falling short, and sometimes had the wrong sign.", "The highest power factor is sought among the dopings of 10¹⁷ to 10²¹ per cm³ that give the coefficient the carriers' own sign, and leave the Fermi level within 0.5 eV of the gap.", "Doping only moves the Fermi level in the static crystal's bands, which is crude at 10²¹ per cm³. Phonon drag and polarons are left out, and whether the crystal can be so doped or so heated isn't calculated.", "The remaining notes are on the crystal's structure and ground state.", "r²SCAN puts Cu's and Ag's filled d levels too high, so such a compound's gap is typically 0.6 to 1.1 eV too narrow, and can close."], "caution": "Some of these results are doubtful; see the notes after them.", "values": {"net_doping_per_cm3": [1e+18, 1e+19, 1e+20, 1e+21], "seebeck_coefficient_microvolt_per_K": {"300 K": [-526, -333, -175, -59], "600 K": [-218, -439, -273, -102], "900 K": [null, -229, -310, -133]}, "seebeck_coefficient_with_scattering_by_density_of_states_microvolt_per_K": {"300 K": [-440, null, -104, -54], "600 K": [null, -328, -192, -85], "900 K": [null, null, -238, -109]}, "seebeck_coefficient_by_axis_microvolt_per_K": {"a": {"300 K": [-571, -380, -223, -64], "600 K": [-29, -456, -308, -106], "900 K": [5, -139, -323, -134]}, "b": {"300 K": [null, null, null, null], "600 K": [null, null, null, null], "900 K": [null, null, null, null]}, "c": {"300 K": [-534, -339, null, -56], "600 K": [-493, -443, -258, -100], "900 K": [-385, -406, -309, -134]}}, "conductivity_over_relaxation_time_1e18_per_ohm_m_s": {"300 K": [null, null, null, 53], "600 K": [0.14, 0.49, 4.8, 52], "900 K": [1.0, 1.2, 5.1, 51]}, "conductivity_over_relaxation_time_by_axis_1e18_per_ohm_m_s": {"a": {"300 K": [0.027, 0.27, 3.3, 68], "600 K": [0.19, 0.48, 4.9, 66], "900 K": [1.5, 1.5, 5.8, 63]}, "b": {"300 K": [null, null, null, null], "600 K": [null, null, null, null], "900 K": [0.86, null, null, null]}, "c": {"300 K": [0.052, 0.52, null, 52], "600 K": [0.12, 0.56, 5.5, 52], "900 K": [0.72, 0.99, 5.4, 52]}}, "undoped_seebeck_coefficient_microvolt_per_K": {"300 K": null, "600 K": null, "900 K": null}, "undoped_seebeck_coefficient_with_scattering_by_density_of_states_microvolt_per_K": {"300 K": null, "600 K": 135, "900 K": null}, "undoped_seebeck_coefficient_by_axis_microvolt_per_K": {"a": {"300 K": 508, "600 K": 131, "900 K": 22}, "b": {"300 K": null, "600 K": null, "900 K": null}, "c": {"300 K": -638, "600 K": -448, "900 K": -380}}, "undoped_conductivity_over_relaxation_time_1e18_per_ohm_m_s": {"300 K": 0.00084, "600 K": 0.14, "900 K": 1.0}, "undoped_conductivity_over_relaxation_time_by_axis_1e18_per_ohm_m_s": {"a": {"300 K": 0.0012, "600 K": 0.2, "900 K": 1.5}, "b": {"300 K": null, "600 K": null, "900 K": 0.86}, "c": {"300 K": 0.00055, "600 K": 0.094, "900 K": 0.7}}, "undoped_carriers_of_each_sign_per_cm3": {"300 K": 8900000000000000.0, "600 K": 1.5e+18, "900 K": 1.1e+19}, "fermi_level_above_the_conduction_band_bottom_eV": {"300 K": [-0.08, -0.02, 0.06, 0.23], "600 K": [-0.2, -0.11, 0.02, 0.22], "900 K": [-0.22, -0.19, -0.05, 0.2]}, "conductivity_mass_in_electron_masses": {"300 K": [null, null, null, 0.53], "600 K": [0.6, 0.6, 0.58, 0.54], "900 K": [0.57, 0.57, 0.57, 0.56]}, "seebeck_mass_in_electron_masses": {"300 K": [1.3, 1.3, 1.7, 2.0], "600 K": [1.8, 1.8, 1.9, 1.8], "900 K": [null, 1.8, 1.9, 1.7]}, "highest_power_factor_over_relaxation_time_1e10_W_per_m_K2_s": {"300 K": null, "600 K": 60, "900 K": null}, "doping_at_that_power_factor_per_cm3": {"300 K": null, "600 K": 6e+20, "900 K": null}, "seebeck_coefficient_at_that_power_factor_microvolt_per_K": {"300 K": null, "600 K": -144, "900 K": null}, "with_a_coefficient_of_at_least_100_microvolt_per_K": {"highest_power_factor_over_relaxation_time_1e10_W_per_m_K2_s": {"300 K": null}, "doping_at_that_power_factor_per_cm3": {"300 K": null}, "seebeck_coefficient_at_that_power_factor_microvolt_per_K": {"300 K": null}}, "gap_of_these_bands_eV": 0.4}, "structure": {"cell": {"a": 3.93, "b": 6.767, "c": 8.273}, "sites": [["Ag", "4a", 0, 0, 0], ["Cu", "4c", 0, 0.4708, 0.25], ["S", "4c", 0, 0.8072, 0.25]], "relaxed_in": "r²SCAN", "starting_structure": "a measured one from the Crystallography Open Database"}, "ground_state": {"method": "r²SCAN", "program": "dft", "energy_above_hull_meV_per_atom": 17, "magnetic_order": "none"}, "notes_on_the_results": {"notes": ["The undoped crystal's own electrons and holes change the coefficient by 10 μV/K or more up to 10¹⁹ per cm³ at 600 K and up to 10¹⁹ at 900 K, and the second set's often at heavier doping and lower temperature too. Those values hang on the gap, and on giving electrons and holes the same relaxation time. r²SCAN usually makes a gap too narrow. HSE06 gives these bands a gap of 1.04 eV.", "The bands have a gap of 0.40 eV, against a gap of 0.40 eV without spin–orbit coupling.", "Within 0.3 eV of their bottom, the conduction bands have minima at a point near k = (0, 0.09, 0) (2 valleys), at a point near k = (0.63, 0, 0) (2 valleys, 0.07 eV higher) and at a point near k = (0.5, 0.5, 0.21) (4 valleys, 0.13 eV higher). Here k is in the reciprocal axes of the conventional cell. Valleys with a barrier of under 15 meV between them count as one. Where two bands cross, the interpolation can make the crossing look like a valley.", "The sums count the calculated bands' states within 1.2 eV of the band edges, with BoltzTraP2's limit on the Fermi function's argument (fd._FD_XMAX) set to 60. For the second set, our script finds the mean squared velocity at each energy in bins of 0.005 meV, on up to eight randomly shifted k-meshes.", "BoltzTraP2 interpolated the bands from 1,147 k-points that symmetry leaves distinct, and misses further points near the edges by about 1 meV. The crystal's lattice planes lie up to 8.3 Å apart, so each k-point near a band edge was put on a line of 12 across the zone, at right angles to those planes. As a check, the sums were repeated with lines of half as many, and with a Fourier series that is smoother from one line to the next, each time with other random shifts. That changes the given tables of Seebeck coefficients and conductivities by 5% or less, with a coefficient's size taken as at least 86 μV/K and at most 500. Any that it changes by over 5%, or doesn't give, is null, as is an axis's coefficient wherever its conductivity is. So is any mass or power factor that rests on one, or itself changes by over 10%, or whose best doping isn't settled.", "The remaining notes are on the crystal's structure and ground state.", "The crystal's relaxation began in space group Cmc2_1 with 6 atoms in the primitive cell, and ended within 0.03 Å of the higher symmetry of space group Cmcm."]}, "run_times": {"this_property": ["r²SCAN+SOC single point with band energies, 3 runs (6 atoms, 192 k-points): from 16 s (bands at 78 k-points) to 32 s (bands at 254 k-points) on 16 vCPUs (AMD EPYC), summing to 76 s.", "r²SCAN+SOC single point with band energies, 3 runs (6 atoms, 192 k-points): from 2.9 min to 3.3 min (both of those: bands at 221 k-points) on 4 vCPUs (Intel Xeon), summing to 9.2 min.", "BoltzTraP2, band interpolation and Boltzmann transport, 3 runs (6 atoms, 6 bands): from 17 s (933 irreducible k-points) to 18 s (1,147 irreducible k-points) on 4 vCPUs (Intel Xeon), summing to 52 s.", "BoltzTraP2, band interpolation and search for valleys (6 atoms, 6 bands, 491 irreducible k-points): 7 s on 4 vCPUs (AMD EPYC).", "Together these used 61 vCPU-minutes."]}}